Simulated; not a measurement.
{"formula": "BiSb3Se6", "space_group": "P2_1/m", "property": "self-trapping of a carrier as a small polaron", "of": {"carrier": "hole"}, "method": {"name": "r²SCAN+rVV10 supercell at one k-point, searched from several distortions in PBEsol, with the carrier's self-interaction avoided by taking its energy from an orbital of the distorted, neutral cell and its forces from a run with a twentieth of it", "program": "VASP 6.6.1, with our DFT code for the permittivities", "known_error": "In 34 cases in oxides and halides, of which only three were free holes, it agreed with measurement on whether a carrier traps itself."}, "notes": ["Only a few of the crystal's bonds and sites were distorted, so a trap elsewhere isn't ruled out.", "The values leave out spin–orbit coupling.", "The remaining notes are on the crystal's structure and ground state.", "The ground state's band edges weren't searched for again with spin–orbit coupling, so its gap with that may be too wide. The ground state's two gaps alone don't show whether spin–orbit coupling has inverted the bands.", "Without spin–orbit coupling, the gap in r²SCAN+rVV10 of a compound of Pb, Bi or Po can be far wider than the real one, as it is in PbTe and Bi₂Te₃.", "With spin–orbit coupling a gap in r²SCAN+rVV10 is usually too narrow, unless the bands are inverted, so it needn't be nearer the real one than the gap without."], "structure": {"cell": {"a": 11.912, "b": 4.034, "c": 12.282, "beta": 105.68}, "sites": [["Bi", "2e", 0.1757, 0.25, 0.4963], ["Sb", "2e", 0.3521, 0.25, 0.9323], ["Sb", "2e", 0.5865, 0.25, 0.6448], ["Sb", "2e", 0.9426, 0.25, 0.1678], ["Se", "2e", 0.1313, 0.25, 0.9836], ["Se", "2e", 0.2521, 0.25, 0.2946], ["Se", "2e", 0.5859, 0.25, 0.9066], ["Se", "2e", 0.6128, 0.25, 0.4397], ["Se", "2e", 0.7589, 0.25, 0.2428], ["Se", "2e", 0.975, 0.25, 0.6204]], "relaxed_in": "r²SCAN+rVV10", "starting_structure": "a calculated one from the Alexandria database"}, "values": {"trapping_energy_eV": 0.0}, "ground_state": {"method": "r²SCAN+rVV10", "program": "our DFT code", "energy_above_hull_meV_per_atom": 23, "magnetic_order": "none"}, "notes_on_the_results": {"notes": ["The supercell has 60 atoms, and its images lie 11.9 Å apart. In that cell, at one mean-value k-point, away from Γ, VASP relaxed seven starting distortions with PBEsol, in which none bound the hole, and then the likeliest of them with r²SCAN+rVV10. In r²SCAN+rVV10, at that k-point, the undistorted cell's highest filled orbital is 74% on Se and 24% on Sb, counting only what lies within spheres about the atoms.", "No self-trapped hole was found. From the likeliest starting structure it spread too far to count as localised in both functionals, even when the forces that it exerts on the atoms were artificially increased. So the trapping energy is given as 0. A large polaron, wider than the cell, isn't ruled out.", "A starting distortion around a single atom was calculated for Se, Sb and Bi. A lower state may have been missed, since the starting structures covered two of the six sites of Se and two of the three sites of Sb."]}, "run_times": {"this_property": ["Our DFT code, r²SCAN single point, 2 runs (20 atoms): 9 s (18 k-points) and 41 s (72 k-points) on 4 vCPUs.", "Our DFT code, r²SCAN single point with band energies, 2 runs (20 atoms, 48 k-points): 61 s (bands at 26 k-points) and 90 s (bands at 101 k-points) on 4 vCPUs (Intel Xeon 6975P-C).", "Our DFT code, r²SCAN single point with band energies (20 atoms, 48 k-points, bands at 53 k-points): 3 s on one H100 GPU.", "Our DFT code, r²SCAN DFPT Γ-point phonons, permittivity and Born charges with their ground state (20 atoms, 48 k-points, 144-point k-mesh for the density and further k-points of its own for the field's response): 6.9 min on 16 vCPUs (AMD EPYC).", "Our DFT code, r²SCAN DFPT Γ-point phonons with their ground state (20 atoms, 180 k-points): 5.4 min on 16 vCPUs (AMD EPYC).", "pydefect, finite-size charge corrections: 2 s on 4 vCPUs (AMD EPYC)."]}}